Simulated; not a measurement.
{"formula": "Pd3P2S8", "space_group": "P-3m1", "property": "point defect", "of": {"defect": "Br on S's site", "site": ["S", "2d", "1/3", "2/3", 0.5972]}, "method": {"name": "r²SCAN+rVV10 supercell at one k-point, searched from several starting structures in PBEsol, corrected for its size, and set against HSE06's band edges", "program": "VASP 6.6.1, with our DFT code for the band edges and the permittivity, and pydefect 0.10.1 for the correction", "known_error": "Twenty donors' levels were 0.15 eV from measured ones on average, but the seven deeper than 0.1 eV were 0.4 off and the worst 1.4; formation energies were 0.5 eV off for Schottky and Frenkel pairs, nearly all in halides, and a like calculation of neutral oxygen vacancies was 0.8 eV off."}, "notes": ["Only the nearest neighbours are listed, so longer bonds may be left out. In such a compound of Pd, HSE06's gap may be too wide as well as too narrow, and the levels' depths err with it. The edges' error also passes into the formation energies of charged states, and of those with a shallow or localised carrier.", "The remaining notes are on the crystal's structure and ground state.", "The gap in r²SCAN+rVV10 is typically 20 to 30% too narrow, by our tests."], "caution": "Some of these results are doubtful; see the notes after them.", "values": {"host_band_gap_eV": 2.6, "stable_charges": [1, -1], "further_charges_may_be_stable": true, "transition_levels": [{"charges": "+1/-1", "above_valence_band_eV": 1.88, "below_conduction_band_eV": 0.72}], "formation_energy_with_fermi_level_at_valence_band_top_eV": {"+1": -0.03, "0": 1.88, "-1": 3.73}, "formation_energy_with_fermi_level_in_mid_gap_eV": 1.27, "growth_for_these_energies": {"favours_the_defect": "most", "chemical_potentials_from_elements_at_0_K_eV": {"Br": -1.08, "S": -0.18}, "in_equilibrium_with": ["Br₂ gas at 1000 K and 1 bar", "solid PdPS from the Materials Project", "solid PdS from the Materials Project"]}, "capture_of_a_carrier": {"charge_before": -1, "captures": "hole", "zero_phonon_line_eV": 1.85, "relaxation_energy_eV": 0.51, "mean_phonon_energy_meV": 22, "huang_rhys_factor": 23.4, "classical_barrier_to_nonradiative_capture_eV": 0.87, "emission_peak_if_radiative_eV": 1.34, "emission_width_at_300_K_eV": 0.39}}, "structure": {"cell": {"a": 6.882, "c": 7.242}, "sites": [["Pd", "3e", 0.5, 0, 0], ["P", "2d", "1/3", "2/3", 0.3333], ["S", "2d", "1/3", "2/3", 0.5972], ["S", "6i", 0.1794, 0.8206, 0.1872]], "relaxed_in": "r²SCAN+rVV10", "starting_structure": "a measured one from the Crystallography Open Database"}, "ground_state": {"method": "r²SCAN+rVV10", "program": "our DFT code", "energy_above_hull_meV_per_atom": 0, "magnetic_order": "none"}, "notes_on_the_results": {"notes": ["Charges from +1 to −1 were calculated, in a supercell of 52 atoms whose images lie 10.0 Å apart. There, at one mean-value k-point, away from Γ, VASP relaxed ten defect structures with PBEsol, and then, with r²SCAN+rVV10, the best at each charge that the defect held. A relaxation stops, often at its first step in the second functional, once it is predicted to gain under 4 meV more in the first or 8 meV in the second, and that gain is counted. One that runs out of steps may have up to 50 meV left. The size correction (after Kumagai and Oba) uses a static permittivity of 6.9 to 8.1 by axis. Of two sites it is on the one that is lowest at a charge of +1, by 0.77 eV in PBEsol. Its other charges were started only there, and on another site its levels may differ.", "Aligned by the mean electrostatic potential, HSE06's valence-band top lies 0.57 eV below r²SCAN+rVV10's, and its conduction-band bottom 0.36 eV above r²SCAN+rVV10's, whose gap is 1.67 eV with the supercell's settings. Unless it is said below, a deep level stays put while those edges move, so its depth changes by that edge's shift.", "The level (+1/−1) takes more than one electron at once, but there the charge 0 lies 0.03 eV higher, so near that a negative U isn't shown.", "At a charge of +1, it has 1 P at 2.17 Å, where S had 1 P at 1.91 Å. At a charge of −1, it has 1 P at 2.53 Å and 1 Pd at 3.12 Å, where S had 1 P at 1.91 Å, and lies 0.8 Å off the site, and one S atom has moved 0.8 Å away from the defect's site.", "At a charge of −1 the defect can capture a hole from the valence-band top, which frees 1.85 eV. The atoms then move, by 5.0 amu^½ Å in mass-weighted distance, and give 0.51 eV to phonons, so the emission peaks at 1.34 eV. Of that relaxation, 0.03 eV is the correction for the cell's size, mostly for the ions' polarisation beyond it. The motion and its forces are only those within the cell. By the forces that set off that motion, the phonons' mean energy is 22 meV, and so the Huang–Rhys factor is 23. That makes the band 0.25 eV wide at half its height in the cold, and 0.39 eV at 300 K. The two states' parabolas cross 0.87 eV up, which is the classical barrier to capture without light. Any error in HSE06's gap passes into these energies. This capture is at the level (0/−1), 1.85 eV above the valence-band top and 0.75 eV below the conduction-band bottom. That isn't among the levels above, since the state at a charge of 0 misses being stable by 0.03 eV where it comes nearest. In that state, with one unpaired electron and 74% of the atoms' spin on one S, one P and one Br, it has 1 P at 2.36 Å, where S had 1 P at 1.91 Å, and lies 0.5 Å off the site. Stiff modes rule the phonons' mean energy, so the Huang–Rhys factor is a lower bound. In our tests in GaN, this method's emission peaks were 0.15 to 0.9 eV too low.", "Br₂ is taken as no richer than at 1000 K and 1 bar, and all else is at 0 K. With the Fermi level less than 0.03 eV above the valence-band top its energy is below zero, so it would form until it had pushed the Fermi level back."]}, "run_times": {"this_property": ["Our DFT code, r²SCAN single point, 2 runs (13 atoms): 10 s (48 k-points) and 12 s (144 k-points) on 4 vCPUs (AMD EPYC).", "Our DFT code, r²SCAN single point with band energies, 3 runs (13 atoms): from 9 s (48 k-points, bands at 19 k-points) to 13 s (48 k-points, bands at 40 k-points) on 4 vCPUs (AMD EPYC), summing to 33 s.", "Our DFT code, HSE06 single point (13 atoms, 48 k-points): 34 s on 16 vCPUs (AMD EPYC).", "Our DFT code, r²SCAN DFPT Γ-point phonons, permittivity and Born charges with their ground state (13 atoms, 4×4×4 k-mesh, further k-points of its own for the field's response): 40 s on 16 vCPUs (AMD EPYC).", "pydefect, finite-size charge corrections, 13 runs: 2 to 3 s each on 4 vCPUs, summing to 27 s.", "Its runs, timed or not, include those on the perfect crystal, and any on an element, but not those behind its hull of competing phases."]}}